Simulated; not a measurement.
{"material": "P-62m Pt₂Ge(10-10) on Pm-3m TmTl(110)", "family": "joints between two conductors", "design": {"substrate": "TmTl", "film": "Pt2Ge", "fit": 1}, "method": "One abrupt interface between two stoichiometric slabs in vacuum, at 0 K, with the film strained to the substrate. Indices are on the axes of each space group's standard setting. Each crystal was relaxed beforehand in r²SCAN+rVV10 in VASP. The learned potential PET-MAD ranked its faces and endings, and with D3 chose the arrangement, and but for magnetic metals and some other magnets set the film's thinning and inner displacements and each slab's far face, which DFT holds as they are. r²SCAN+rVV10 in our DFT code (PAW, 480 eV, dipole correction) relaxed up to 6 Å on each side of the interface, and the same atoms of each slab alone, for up to three pairs of endings. The values are those of the pair with the highest work of separation less the cost of its two cuts, which is the potential's less what the bare slabs gain in DFT.", "check_against_measurements": {"summary": "The works were compared with published values for 30 pairs. The 6 pairs of solid elements, whose values rest on estimated surface energies, were 0.27 J/m² off (root mean square), but the 24 of a metal on a carbide, nitride or boride, mostly measured as liquid drops and then raised by 28% (the median by which the solid metals' calculated surface energies exceed their liquids' measured surface tensions), were 1.3 J/m² too high on average, and their differences hardly beat predicting none (1.15 against 1.26 J/m²). The work functions of 41 faces, nearly all of elements, were 0.31 eV off, and 0.11 eV too low on average. Works between other compounds, and the distance, are unchecked. About a fifth of the library was added after this comparison: most of its magnets, ordered alloys and semimetals, every crystal of over 24 atoms, and those with Pr, Nd or a noble gas.", "properties": {"work of separation": {"bar": "missed, with an error in a change of 1.18 J/m², against a bar of 0.45 and 1.44 for predicting no change", "least_change_taken_as_resolved": "1.45 J/m²"}, "contact potential": {"bar": "missed, with an error in a change of 0.41 eV, against a bar of 0.30 and 0.82 for predicting no change", "least_change_taken_as_resolved": "0.45 eV"}}}, "known_limit": "Where our DFT code holds a lanthanide's 4f shell in the core, it uses pslibrary's PAW files with an added f projector. That projector was set by agreement with VASP, so a repeat in VASP isn't wholly independent.", "warnings": ["The 4f electrons of Tm are held in the core, as for a trivalent atom, by pslibrary's PAW files with an added f projector that was set by agreement with VASP.", "Nothing tests how far the two crystals would react in time, or whether this interface could be grown. Other faces, endings or oxygen contents can give very different values."], "caution": "Some of these results are doubtful; see the notes after them.", "substrate": {"formula": "TmTl", "space_group": "Pm-3m", "lattice_lengths_A": [3.707, 3.707, 3.707], "face": "(110)", "cells_in_the_ending": 1, "outer_planes_before_relaxing": "TmTl, TmTl at 2.6 Å", "on_the_relaxed_bare_face": "each element's outermost atom lies at a depth of 0.0 Å for Tl and 0.2 Å for Tm", "bare_work_function_eV": 3.86}, "film": {"formula": "Pt2Ge", "space_group": "P-62m", "lattice_lengths_A": [6.712, 6.712, 3.548], "face": "(10-10)", "cells_in_the_ending": 1, "outer_planes_before_relaxing": "PtGe, Pt at 0.6 Å, Pt₂Ge at 2.2 Å", "on_the_relaxed_bare_face": "each element's outermost atom lies at a depth of 0.0 Å for Ge and 0.1 Å for Pt", "note": "The lattice lengths are the unstrained crystal's, and the bare levels the strained film's.", "bare_work_function_eV": 5.15}, "fit": "5 cells of Pt₂Ge(10-10) on 6 of TmTl(110), with [1-213] along [001], in 116.6 Å² and 150 atoms; the film is strained by +1.5% and −3.5% in the plane and +1.8% along its normal", "values": {"work_of_separation_J_per_m2": 3.22, "shortest_distance_across_A": 2.68, "contact_potential_eV": 1.29}, "standard_errors": {}, "definitions": {"work_of_separation_J_per_m2": "The energy to part the interface into two relaxed slabs, with the film still strained.", "shortest_distance_across_A": "The shortest distance between an atom of the substrate and one of the film.", "contact_potential_eV": "The film's work function less the substrate's, on the bare faces that join."}, "search": ["the learned potential PET-MAD, with D3's dispersion, relaxed 32 placings, and has a work of separation of 3.20 J/m² for this one", "TmTl ends, before relaxing and in one cell of its face, in TmTl, TmTl at 2.6 Å", "Pt₂Ge ends, before relaxing and in one cell of its face, in PtGe, Pt at 0.6 Å, Pt₂Ge at 2.2 Å", "the potential has no spin, and was given Y in place of Tm"], "other_endings": [], "bonding": "shortest distance across 2.68 Å (Pt–Tl, the film's atom first); contacts within 1.17 times their covalent radii and 0.7 Å of both atoms' shortest: Pt–Tl 9.4 per nm² at 2.68–2.97 Å, Pt–Tm 17.1 per nm² at 2.70–3.15 Å, Ge–Tm 8.6 per nm² at 2.92–3.24 Å", "structure": {"cell_A": [[7.415, 0.0, 0.0], [0.0, 15.729, 0.0], [0.0, 0.0, 38.4]], "symbols": "Tm Tl Tm Tl Tm Tl Tm Tl Tm Tl Tm Tl Tm Tl Tm Tl Tm Tl Tm Tl Tm Tl Tm Tl Tm Tl Tm Tl Tm Tl Tm Tl Tm Tl Tm Tl Tm Tl Tm Tl Tm Tl Tm Tl Tm Tl Tm Tl Tm Tl Tm Tl Tm Tl Tm Tl Tm Tl Tm Tl Pt Ge Pt Pt Pt Ge Pt Ge Pt Pt Ge Pt Pt Pt Ge Pt Ge Pt Pt Ge Pt Pt Pt Ge Pt Ge Pt Pt Ge Pt Pt Pt Ge Pt Ge Pt Pt Ge Pt Pt Pt Ge Pt Ge Pt Pt Ge Pt Pt Pt Ge Pt Ge Pt Pt Ge Pt Pt Pt Ge Pt Ge Pt Pt Ge Pt Pt Pt Ge Pt Ge Pt Pt Ge Pt Pt Pt Ge Pt Ge Pt Pt Ge Pt Pt Pt Ge Pt Ge Pt", "substrate_atoms": 60, "positions_from_the_learned_potential_A": [[7.41, 0.01, 7.55], [1.85, 2.63, 7.45], [7.41, 2.63, 10.28], [1.85, 0.01, 10.26], [0.0, 0.0, 12.96], [1.85, 2.62, 12.96], [7.39, 2.48, 15.91], [1.93, 15.72, 15.78], [0.01, 15.19, 18.58], [2.1, 2.24, 18.55], [7.41, 5.25, 7.55], [1.85, 7.87, 7.45], [7.41, 7.87, 10.28], [1.85, 5.25, 10.26], [0.0, 5.24, 12.96], [1.85, 7.86, 12.96], [0.06, 7.88, 15.55], [1.74, 5.17, 15.87], [7.41, 5.2, 19.06], [1.82, 8.05, 18.21], [7.41, 10.5, 7.55], [1.85, 13.12, 7.45], [7.41, 13.11, 10.28], [1.85, 10.49, 10.26], [0.0, 10.49, 12.96], [1.85, 13.11, 12.96], [7.38, 13.08, 15.44], [1.87, 10.45, 15.79], [7.25, 10.84, 18.88], [1.94, 13.04, 17.73], [3.7, 0.01, 7.55], [5.55, 2.63, 7.45], [3.7, 2.63, 10.28], [5.56, 0.01, 10.26], [3.71, 0.0, 12.96], [5.56, 2.62, 12.96], [3.66, 2.65, 15.75], [5.43, 15.73, 15.8], [3.53, 14.91, 19.69], [5.5, 2.23, 18.54], [3.7, 5.25, 7.55], [5.55, 7.87, 7.45], [3.7, 7.87, 10.28], [5.56, 5.25, 10.26], [3.71, 5.24, 12.96], [5.56, 7.86, 12.96], [3.72, 7.8, 15.63], [5.67, 5.14, 15.86], [3.76, 5.27, 18.63], [5.74, 7.92, 18.0], [3.7, 10.5, 7.55], [5.55, 13.12, 7.45], [3.7, 13.11, 10.28], [5.56, 10.49, 10.26], [3.71, 10.49, 12.96], [5.56, 13.11, 12.96], [3.71, 13.05, 15.37], [5.53, 10.43, 15.83], [3.48, 10.7, 18.99], [5.32, 13.09, 17.82], [2.35, 11.81, 30.95], [7.41, 11.04, 30.94], [5.18, 12.27, 30.59], [6.15, 9.75, 29.15], [3.02, 13.39, 28.8], [3.97, 10.94, 28.91], [5.64, 12.02, 27.23], [1.71, 13.88, 26.87], [2.89, 11.48, 26.66], [5.63, 10.02, 25.11], [4.83, 12.68, 25.03], [2.65, 13.78, 24.56], [3.36, 11.25, 23.56], [6.1, 11.97, 23.03], [1.15, 12.42, 22.93], [1.55, 12.86, 20.44], [3.94, 12.5, 21.47], [5.42, 10.29, 20.99], [3.84, 14.95, 30.95], [1.48, 14.19, 30.94], [6.67, 15.41, 30.59], [0.22, 12.9, 29.15], [4.5, 0.81, 28.8], [5.45, 14.09, 28.91], [7.12, 15.16, 27.23], [3.19, 1.29, 26.87], [4.37, 14.62, 26.66], [7.37, 13.1, 25.22], [6.37, 15.54, 24.87], [4.18, 0.9, 24.65], [4.53, 14.64, 22.6], [0.12, 14.7, 22.76], [2.4, 0.06, 22.86], [3.8, 1.67, 21.06], [6.04, 0.19, 21.03], [6.11, 13.25, 20.46], [5.32, 2.37, 30.95], [2.96, 1.6, 30.94], [0.73, 2.83, 30.59], [1.71, 0.31, 29.15], [5.99, 3.95, 28.8], [6.94, 1.5, 28.91], [1.19, 2.58, 27.23], [4.67, 4.44, 26.87], [5.85, 2.04, 26.66], [1.38, 0.51, 25.18], [0.18, 3.0, 25.04], [5.71, 4.42, 24.48], [6.21, 1.83, 22.99], [1.62, 2.5, 23.13], [4.08, 3.1, 23.11], [5.21, 4.08, 20.73], [0.06, 3.11, 21.25], [1.12, 0.77, 20.79], [6.8, 5.52, 30.95], [4.44, 4.75, 30.94], [2.22, 5.98, 30.59], [3.19, 3.46, 29.15], [0.05, 7.1, 28.8], [1.0, 4.65, 28.91], [2.67, 5.73, 27.23], [6.15, 7.59, 26.87], [7.33, 5.18, 26.66], [2.96, 3.59, 25.3], [1.82, 5.91, 24.84], [7.02, 7.12, 24.65], [0.37, 5.23, 22.72], [3.52, 5.5, 22.84], [5.75, 6.28, 21.68], [7.26, 7.84, 20.36], [2.03, 6.62, 20.94], [2.26, 4.16, 20.7], [0.87, 8.66, 30.95], [5.93, 7.9, 30.94], [3.7, 9.12, 30.59], [4.67, 6.6, 29.15], [1.54, 10.24, 28.8], [2.49, 7.8, 28.91], [4.16, 8.87, 27.23], [0.22, 10.73, 26.87], [1.4, 8.33, 26.66], [4.32, 6.7, 25.29], [3.2, 9.03, 24.97], [1.04, 10.37, 24.65], [1.74, 7.9, 23.08], [4.69, 8.11, 22.98], [6.89, 9.15, 23.12], [0.82, 10.34, 21.43], [3.08, 9.54, 21.7], [4.1, 7.88, 20.13]], "relaxed_positions_A": [[7.41, 0.01, 7.55], [1.85, 2.63, 7.45], [7.41, 2.63, 10.28], [1.85, 0.01, 10.26], [0.0, 0.0, 12.96], [1.85, 2.62, 12.96], [7.39, 2.57, 15.9], [1.86, 15.77, 15.59], [-0.02, 15.35, 18.5], [2.01, 2.23, 18.43], [7.41, 5.25, 7.55], [1.85, 7.87, 7.45], [7.41, 7.87, 10.28], [1.85, 5.25, 10.26], [0.0, 5.24, 12.96], [1.85, 7.86, 12.96], [0.08, 7.9, 15.5], [1.78, 5.22, 15.77], [7.38, 5.22, 19.07], [1.72, 8.08, 18.07], [7.41, 10.5, 7.55], [1.85, 13.12, 7.45], [7.41, 13.11, 10.28], [1.85, 10.49, 10.26], [0.0, 10.49, 12.96], [1.85, 13.11, 12.96], [7.36, 13.11, 15.45], [1.89, 10.51, 15.68], [7.23, 11.0, 18.87], [1.97, 13.19, 17.68], [3.7, 0.01, 7.55], [5.55, 2.63, 7.45], [3.7, 2.63, 10.28], [5.56, 0.01, 10.26], [3.71, 0.0, 12.96], [5.56, 2.62, 12.96], [3.63, 2.68, 15.67], [5.48, 15.8, 15.65], [3.47, 14.88, 19.95], [5.48, 2.32, 18.34], [3.7, 5.25, 7.55], [5.55, 7.87, 7.45], [3.7, 7.87, 10.28], [5.56, 5.25, 10.26], [3.71, 5.24, 12.96], [5.56, 7.86, 12.96], [3.76, 7.83, 15.68], [5.64, 5.19, 15.8], [3.75, 5.26, 18.58], [5.84, 8.04, 17.96], [3.7, 10.5, 7.55], [5.55, 13.12, 7.45], [3.7, 13.11, 10.28], [5.56, 10.49, 10.26], [3.71, 10.49, 12.96], [5.56, 13.11, 12.96], [3.75, 13.1, 15.38], [5.56, 10.46, 15.71], [3.36, 10.72, 18.96], [5.29, 13.2, 17.86], [2.29, 11.75, 30.85], [7.34, 10.99, 30.85], [5.12, 12.21, 30.49], [6.09, 9.69, 29.06], [2.95, 13.33, 28.7], [3.9, 10.89, 28.81], [5.57, 11.96, 27.13], [1.64, 13.82, 26.77], [2.82, 11.42, 26.56], [5.8, 9.77, 25.18], [4.84, 12.6, 24.91], [2.63, 13.64, 24.48], [3.37, 11.17, 23.46], [6.1, 11.73, 22.9], [1.1, 12.45, 22.84], [1.59, 12.84, 20.36], [4.16, 12.33, 21.33], [5.45, 10.1, 20.69], [3.77, 14.9, 30.85], [1.41, 14.13, 30.85], [6.6, 15.36, 30.49], [0.16, 12.84, 29.06], [4.44, 0.75, 28.7], [5.39, 14.03, 28.81], [7.06, 15.11, 27.13], [3.12, 1.24, 26.77], [4.3, 14.57, 26.56], [7.32, 13.0, 25.12], [6.28, 15.6, 24.85], [4.09, 0.88, 24.55], [4.56, 14.53, 22.57], [0.02, 14.78, 22.8], [2.4, -0.07, 22.82], [3.86, 1.8, 20.67], [6.02, 0.33, 21.0], [6.25, 13.53, 20.47], [5.25, 2.31, 30.85], [2.89, 1.55, 30.85], [0.67, 2.78, 30.49], [1.64, 0.26, 29.06], [5.92, 3.9, 28.7], [6.87, 1.45, 28.81], [1.13, 2.53, 27.13], [4.61, 4.38, 26.77], [5.79, 1.98, 26.56], [1.37, 0.38, 25.15], [0.19, 3.03, 24.93], [5.55, 4.25, 24.47], [6.1, 1.85, 22.93], [1.56, 2.34, 23.02], [3.93, 3.07, 22.89], [5.25, 4.2, 20.64], [0.05, 3.08, 21.17], [1.17, 0.66, 20.72], [6.74, 5.46, 30.85], [4.38, 4.7, 30.85], [2.15, 5.92, 30.49], [3.12, 3.4, 29.06], [-0.01, 7.04, 28.7], [0.94, 4.59, 28.81], [2.61, 5.67, 27.13], [6.09, 7.53, 26.77], [7.27, 5.13, 26.56], [2.85, 3.57, 25.17], [1.82, 6.02, 24.79], [6.99, 7.1, 24.54], [0.34, 4.98, 22.93], [3.42, 5.51, 22.76], [5.92, 6.24, 21.78], [7.31, 7.77, 20.36], [2.06, 6.61, 20.87], [2.22, 4.17, 20.58], [0.81, 8.61, 30.85], [5.86, 7.84, 30.85], [3.63, 9.07, 30.49], [4.61, 6.55, 29.06], [1.47, 10.19, 28.7], [2.42, 7.74, 28.81], [4.09, 8.82, 27.13], [0.16, 10.68, 26.77], [1.34, 8.27, 26.56], [4.32, 6.64, 25.21], [3.2, 8.98, 24.86], [1.07, 10.31, 24.56], [1.69, 7.94, 22.96], [4.68, 8.07, 22.86], [6.85, 9.17, 22.96], [0.86, 10.36, 21.29], [3.08, 9.48, 21.59], [3.93, 7.92, 19.84]], "largest_force_eV_per_A": 0.079}, "notes_on_the_results": {"warnings": ["The joined cell has rearranged, moving an atom of Tm in TmTl by 2.0 Å and an atom of Pt in Pt₂Ge by 1.6 Å, and another search could end elsewhere."]}, "run_times": ["structure search with the learned potential PET-MAD and D3 (150 atoms): 332 s on 16 vCPUs (AMD EPYC).", "r²SCAN+rVV10 relaxation of a slab in our DFT code, 3 runs (60 to 150 atoms): 219 to 1,132 s each on 16 vCPUs (Intel Xeon).", "r²SCAN+rVV10 single point of a slab in our DFT code, 3 runs (60 to 150 atoms): 85 to 322 s each on 16 vCPUs (Intel Xeon)."]}